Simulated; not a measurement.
{"formula": "LaPd2Al2", "space_group": "I4/mmm", "property": "Bader charges", "method": {"name": "r²SCAN, with Bader's analysis of the density", "program": "our DFT code", "known_error": "In our tests on over 100 crystals, our DFT code's and VASP's mean charges of an element differed by 0.01 e in the median, and by about 0.3 e at most, in perchlorates, where our DFT code's match a calculation with all the electrons."}, "notes": ["A Bader charge is not an oxidation state: in a salt it's usually smaller, and in an alloy it also counts how the atoms share the space.", "Our own script averages the atoms' charges, and gives any maximum of the density on a bond between two like atoms of a non-metal or metalloid to those atoms.", "Electrons between the atoms, as in an electride, count as an atom's unless the density has a maximum there."], "caution": "The crystal's structure or ground state is in some doubt; see the notes after the results.", "values": {"mean_charges_e": {"La": 1.59, "Pd": -2.29, "Al": 1.49}, "mean_basin_volumes_Å3": {"La": 22.2, "Pd": 29.0, "Al": 9.5}}, "structure": {"cell": {"a": 4.222, "c": 11.137}, "sites": [["La", "2a", 0, 0, 0], ["Pd", "4e", 0, 0, 0.3757], ["Al", "4d", 0, 0.5, 0.25]], "relaxed_in": "r²SCAN", "starting_structure": "a calculated one from the Alexandria database"}, "ground_state": {"method": "r²SCAN", "program": "our DFT code", "energy_above_hull_meV_per_atom": 21, "magnetic_order": "none"}, "notes_on_the_results": {"notes": ["The remaining notes are on the crystal's structure and ground state.", "Another structure of this formula, one from the Materials Project in space group P4/nmm, lies 19 meV per atom below the crystal."]}, "run_times": {"this_property": ["Our DFT code, r²SCAN single point with Bader charges (5 atoms, 864 k-points): 10 s on 4 vCPUs (AMD EPYC)."]}}